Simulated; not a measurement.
{"formula": "Sc3Co", "space_group": "Immm", "property": "electric field gradients and quadrupole couplings", "method": {"name": "r²SCAN", "program": "dft", "known_error": "In our tests on 74 crystals, none a known magnet or with a U, 83 quadrupole couplings lay typically 10% from the measured ones, but small ones can be far off, and in four salts with nearly degenerate d orbitals Fe's Mössbauer splittings were mostly 1.6 to 3 times too large."}, "notes": ["The gradients are for atoms at rest. Vzz is the tensor's principal value of largest size. A coupling is the size of eQVzz/h, for the isotope's tabulated quadrupole moment Q (Stone, IAEA, INDC(NDS)-0833, 2021). A site's number counts its element's sites in the structure's order.", "The gradients are those of the magnetic state, whose order, uneven filling of the orbitals or slight distortion can give a site a gradient or an asymmetry that the structure's symmetry forbids. Where it makes a site's atoms differ, the largest is given. An NQR line leaves out the hyperfine field of that order, which would split it.", "The remaining notes are on the crystal's structure and ground state.", "r²SCAN puts the magnetic metals Cr, Fe and Co too low in energy beside many of their compounds, so one that has been made can seem unstable, most of all where that element is among its competing phases.", "r²SCAN can give a metal moments that are too large, or that the real one lacks, and can choose the wrong order."], "caution": "Some of these results are doubtful; see the notes after them.", "values": {"sites": {"Sc1": {"Vzz_1e21_V_per_m2": -2.16, "asymmetry": 0.08, "Vzz_axis": "along b", "isotope": "45Sc", "quadrupole_coupling_size_MHz": 11.5, "highest_NQR_line_MHz": 2.46}, "Sc2": {"Vzz_1e21_V_per_m2": 3.06, "asymmetry": 0.05, "Vzz_axis": "along b", "isotope": "45Sc", "quadrupole_coupling_size_MHz": 16.3, "highest_NQR_line_MHz": 3.49}, "Co": {"Vzz_1e21_V_per_m2": -6.0, "asymmetry": 0.4, "isotope": "59Co", "quadrupole_coupling_size_MHz": 61.0, "highest_NQR_line_MHz": 12.8}}}, "structure": {"cell": {"a": 3.301, "b": 4.866, "c": 9.939}, "sites": [["Sc", "2a", 0, 0, 0], ["Sc", "4j", 0.5, 0, 0.2988], ["Co", "2c", 0.5, 0.5, 0]], "relaxed_in": "r²SCAN", "starting_structure": "a calculated one from the Alexandria database"}, "ground_state": {"method": "r²SCAN", "program": "dft", "energy_above_hull_meV_per_atom": 35, "magnetic_order": "ferrimagnetic"}, "notes_on_the_results": {"notes": ["At Co, a coarser mesh of k-points may change the gradient by up to a quarter, or by 0.04 × 10²¹ V/m² where it is small.", "The remaining notes are on the crystal's structure and ground state.", "Another structure of this formula, one built by analogy with a form of Y₃Co, in space group P2_12_12_1, lies 19 meV per atom below the crystal.", "Another structure of this formula, in space group Pnma, lies 16 meV per atom below the crystal."]}, "run_times": {"this_property": ["r²SCAN single point with electric field gradients, 2 runs (4 atoms, spin-polarised): 62 s (5,184 k-points) and 3.3 min (12,288 k-points) on 16 vCPUs (Intel Xeon)."]}}